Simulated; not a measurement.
{"series": "recombinative desorption, as the site changes (reaction: Cl* + H* → HCl(g); crystal: Si; face: (001)-2×1; cover of the other sites: none)", "what_changes": "the site", "about": "These values are gathered from the members' own records, and the series may have further members that aren't given here. A pair of members is compared in the methods that have both. The methods disagree on it if two put it in opposite orders, each by more than any stated margin, and it's otherwise too close to tell if one is within that margin. Signs are counted likewise. A percentage is null where the mean size is within the margin. Agreement between methods doesn't show that they're right.", "quantities": [{"quantity": "the largest rise on the whole way from the reactants to the products, any desorption included, in eV", "methods_and_checks": ["Plane-wave PAW DFT on slabs in the DFT code, with no zero-point terms. A learned potential proposed the structures, r²SCAN+rVV10 converged them, and any other method is a single point on those. This sort of step missed our check against measurements. Against 6 measured barriers to the desorption of H₂ from Si, Ge and diamond, and of HCl and HBr from Ge, with zero-point terms added and the lowest of our mechanisms for each, r²SCAN+rVV10 was off by 0.33 eV on average (15% of their mean size), and too high in 4. On the same structures the error was 0.34 eV (15%) in HSE06-D3(BJ), 0.43 eV (19%) in rev-vdW-DF2, 0.49 eV (21%) in RPBE. Of 8 differences over 0.3 eV between those cases, r²SCAN+rVV10 had the right sign in 8, and was off by 0.63 eV (39%) on average. Most of the references rest on desorption peaks with an assumed prefactor, and are uncertain by about 15%. The largest misses, on diamond, are each for one mechanism. RPBE has no dispersion term, so can put a state that dispersion binds, as it does a large adsorbed molecule, far too high. The methods' agreement is therefore also counted without it."], "members": [{"member": "at facing atoms of two dimer rows (Si–Cl and Si–H)", "note": "Its own record lists a doubt.", "r²SCAN+rVV10": 2.75, "HSE06-D3(BJ)": 2.6, "rev-vdW-DF2": 2.28, "RPBE": 1.94}, {"member": "at neighbouring atoms of two dimers in one row (Si–Cl and Si–H)", "note": "No saddle was found.", "r²SCAN+rVV10": 2.8, "HSE06-D3(BJ)": 2.67, "rev-vdW-DF2": 2.35, "RPBE": 2.03}, {"member": "at the two atoms of one dimer (Si–Cl and Si–H)", "note": "No saddle was found.", "r²SCAN+rVV10": 2.92, "HSE06-D3(BJ)": 2.85, "rev-vdW-DF2": 2.66, "RPBE": 2.31}], "agreement": {"margin": 0.03, "all methods but RPBE": {"on_each_member's_sign": {"agree": 3, "disagree": 0}, "on_each_pair's_order": {"agree": 3, "disagree": 0}}, "all methods": {"on_each_member's_sign": {"agree": 3, "disagree": 0}, "on_each_pair's_order": {"agree": 3, "disagree": 0}}, "HSE06-D3(BJ) against r²SCAN+rVV10": {"on_each_member's_sign": {"agree": 3, "disagree": 0}, "on_each_pair's_order": {"agree": 3, "disagree": 0}, "mean_difference": -0.117, "mean_absolute_difference_as_percent_of_the_mean_size": 4.1, "mean_absolute_difference_in_changes_between_members_as_percent_of_their_mean_size": 47.1}, "rev-vdW-DF2 against r²SCAN+rVV10": {"on_each_member's_sign": {"agree": 3, "disagree": 0}, "on_each_pair's_order": {"agree": 3, "disagree": 0}, "mean_difference": -0.393, "mean_absolute_difference_as_percent_of_the_mean_size": 13.9, "mean_absolute_difference_in_changes_between_members_as_percent_of_their_mean_size": 123.5}, "RPBE against r²SCAN+rVV10": {"on_each_member's_sign": {"agree": 3, "disagree": 0}, "on_each_pair's_order": {"agree": 3, "disagree": 0}, "mean_difference": -0.73, "mean_absolute_difference_as_percent_of_the_mean_size": 25.9, "mean_absolute_difference_in_changes_between_members_as_percent_of_their_mean_size": 117.6}}}, {"quantity": "the reaction energy, in eV", "methods_and_checks": ["Plane-wave PAW DFT on slabs in the DFT code, with no zero-point terms. A learned potential proposed the structures, r²SCAN+rVV10 converged them, and any other method is a single point on those. This sort of step missed our check against measurements. Against 6 measured barriers to the desorption of H₂ from Si, Ge and diamond, and of HCl and HBr from Ge, with zero-point terms added and the lowest of our mechanisms for each, r²SCAN+rVV10 was off by 0.33 eV on average (15% of their mean size), and too high in 4. On the same structures the error was 0.34 eV (15%) in HSE06-D3(BJ), 0.43 eV (19%) in rev-vdW-DF2, 0.49 eV (21%) in RPBE. Of 8 differences over 0.3 eV between those cases, r²SCAN+rVV10 had the right sign in 8, and was off by 0.63 eV (39%) on average. Most of the references rest on desorption peaks with an assumed prefactor, and are uncertain by about 15%. The largest misses, on diamond, are each for one mechanism. RPBE has no dispersion term, so can put a state that dispersion binds, as it does a large adsorbed molecule, far too high. The methods' agreement is therefore also counted without it."], "members": [{"member": "at facing atoms of two dimer rows (Si–Cl and Si–H)", "note": "Its own record lists a doubt.", "r²SCAN+rVV10": 2.75, "HSE06-D3(BJ)": 2.6, "rev-vdW-DF2": 2.28, "RPBE": 1.94}, {"member": "at neighbouring atoms of two dimers in one row (Si–Cl and Si–H)", "r²SCAN+rVV10": 2.8, "HSE06-D3(BJ)": 2.67, "rev-vdW-DF2": 2.35, "RPBE": 2.03}, {"member": "at the two atoms of one dimer (Si–Cl and Si–H)", "r²SCAN+rVV10": 2.92, "HSE06-D3(BJ)": 2.85, "rev-vdW-DF2": 2.66, "RPBE": 2.31}], "agreement": {"margin": 0.03, "all methods but RPBE": {"on_each_member's_sign": {"agree": 3, "disagree": 0}, "on_each_pair's_order": {"agree": 3, "disagree": 0}}, "all methods": {"on_each_member's_sign": {"agree": 3, "disagree": 0}, "on_each_pair's_order": {"agree": 3, "disagree": 0}}, "HSE06-D3(BJ) against r²SCAN+rVV10": {"on_each_member's_sign": {"agree": 3, "disagree": 0}, "on_each_pair's_order": {"agree": 3, "disagree": 0}, "mean_difference": -0.117, "mean_absolute_difference_as_percent_of_the_mean_size": 4.1, "mean_absolute_difference_in_changes_between_members_as_percent_of_their_mean_size": 47.1}, "rev-vdW-DF2 against r²SCAN+rVV10": {"on_each_member's_sign": {"agree": 3, "disagree": 0}, "on_each_pair's_order": {"agree": 3, "disagree": 0}, "mean_difference": -0.393, "mean_absolute_difference_as_percent_of_the_mean_size": 13.9, "mean_absolute_difference_in_changes_between_members_as_percent_of_their_mean_size": 123.5}, "RPBE against r²SCAN+rVV10": {"on_each_member's_sign": {"agree": 3, "disagree": 0}, "on_each_pair's_order": {"agree": 3, "disagree": 0}, "mean_difference": -0.73, "mean_absolute_difference_as_percent_of_the_mean_size": 25.9, "mean_absolute_difference_in_changes_between_members_as_percent_of_their_mean_size": 117.6}}}]}